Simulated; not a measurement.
{"formula": "RbTi2Br9", "space_group": "P2/c", "property": "point defect", "of": {"defect": "Ti vacancy"}, "method": {"name": "r²SCAN+rVV10 supercell at one k-point, searched from several starting structures in PBEsol, corrected for its size, and set against HSE06's band edges", "program": "VASP 6.6.1, with our DFT code for the band edges and the permittivity, and pydefect 0.10.1 for the correction"}, "notes": ["Charges from +4 to −4 were calculated, in a supercell of 48 atoms whose images lie 11.6 Å apart. There, at one mean-value k-point, away from Γ, VASP relaxed 76 defect structures with PBEsol, and then, with r²SCAN+rVV10, the best at each charge that the defect held. A relaxation stops, often at its first step in the second functional, once it is predicted to gain under 4 meV more in the first or 8 meV in the second, and that gain is counted. One that runs out of steps may have up to 50 meV left. The size correction (after Kumagai and Oba) uses a static permittivity of 6.6 to 10.7 by axis.", "The remaining notes are on the crystal's structure and ground state.", "The gap of a halide in r²SCAN+rVV10 is typically 25 to 35% too narrow, by our tests."], "caution": "Some of these results are doubtful; see the notes after them.", "structure": {"cell": {"a": 9.571, "b": 6.518, "c": 12.564, "beta": 113.09}, "sites": [["Rb", "2e", 0, 0.0856, 0.25], ["Ti", "4g", 0.3233, 0.245, 0.6321], ["Br", "2f", 0.5, 0.4571, 0.25], ["Br", "4g", 0.1067, 0.3985, 0.6534], ["Br", "4g", 0.2036, 0.0782, 0.0553], ["Br", "4g", 0.2944, 0.4022, 0.4541], ["Br", "4g", 0.4112, 0.0904, 0.8443]], "relaxed_in": "r²SCAN+rVV10", "starting_structure": "a guess, made by putting other elements into another crystal's structure, and relaxing or resizing it with learned potentials"}, "values": {"stable_charges": null, "transition_levels": null, "formation_energy_with_fermi_level_at_valence_band_top_eV": null, "formation_energy_with_fermi_level_in_mid_gap_eV": null}, "ground_state": {"method": "r²SCAN+rVV10", "program": "our DFT code", "energy_above_hull_meV_per_atom": 5, "magnetic_order": "none"}, "notes_on_the_results": {"notes": ["The band edges are HSE06's, by our DFT code, 2.7 eV apart. Aligned by the mean electrostatic potential, HSE06's valence-band top lies 0.44 eV below r²SCAN+rVV10's, and its conduction-band bottom 0.43 eV above r²SCAN+rVV10's, whose gap is 1.82 eV with the supercell's settings. Unless it is said below, a deep level stays put while those edges move, so its depth changes by that edge's shift.", "The defect's levels aren't settled, since at a charge of +4 and +3 the whole cell rearranged. Started from the same rearrangement, the perfect supercell gains nothing that matters in PBEsol, so the rearrangement is the defect's own, and reaches too far for this cell.", "The study goes on without counting those runs of the defect, so none of the numbers below is settled. That leaves no calculated state at a charge of +4, though one there may be stable. It may lie far lower, so any formation energy below may be far too high, and any charge beyond those that were calculated is a guess. As the Fermi level rises through the gap, the defect's charge goes from +2 to 0, then −1, then −2. (+2/0) lies 0.55 eV above the valence-band top and 2.14 eV below the conduction-band bottom. It takes more than one electron at once, but there the charge +1 lies 0.10 eV higher, so near that a negative U isn't shown. (0/−1) lies 1.61 eV above the valence-band top and 1.08 eV below the conduction-band bottom. (−1/−2) lies 1.75 eV above the valence-band top and 0.94 eV below the conduction-band bottom.", "At a charge of −2, one Br atom nearby moves 2.6 Å, into the empty site, and then has 2 Br at 2.49 to 2.56 Å. At a charge of −1, with one unpaired electron and 76% of the atoms' spin on two Br, one Br atom nearby moves 2.6 Å, into the empty site, and then has 2 Br at 2.44 to 2.62 Å. At a charge of 0, one Br atom nearby moves 2.1 Å, into the empty site, and then has 4 Br at 2.49 to 2.71 Å. At a charge of +2, one Br atom nearby moves 2.6 Å, into the empty site, and then has 3 Br at 2.42 to 2.86 Å, while one other Br atom moves 1.4 Å away from the site, and 7 atoms have between them formed 5 Br–Br bonds of 2.33 to 2.86 Å.", "Formation energy, not settled: 5.06 eV with the Fermi level in mid-gap (3.95 eV at the valence-band top and 3.03 eV at the conduction-band bottom), with a chemical potential, counted from the element at 0 K, of −2.96 eV for Ti, in equilibrium with solid TiBr₄ (structure by analogy) and solid TiBr₃ from the Materials Project. By these energies the crystal can't form from Br₂ at 1000 K and 1 bar (−1.08 eV for Br), so, of the growths that its competing phases allow, the one that needs the least of that gas is taken, whether or not it is the best. These energies put the crystal 5 meV per atom above its competing phases of other formulas, which is within the functional's error, so it is taken as level with them, which narrows the chemical potentials' range or fixes them.", "At a charge of −1 the defect can capture a hole from the valence-band top, which frees 1.61 eV. Its luminescence isn't settled, since its levels aren't, so these numbers are only for information. The atoms then move, by 19.1 amu^½ Å in mass-weighted distance, and give 0.99 eV to phonons, so the emission peaks at 0.63 eV. Of that relaxation, 0.16 eV is the correction for the cell's size, mostly for the ions' polarisation beyond it. The motion and its forces are only those within the cell. By the forces that set off that motion, the phonons' mean energy is 7 meV, and so the Huang–Rhys factor is 150. That makes the band 0.19 eV wide at half its height in the cold, and 0.53 eV at 300 K. The two states' parabolas cross 0.10 eV up, which is the classical barrier to capture without light. Any error in HSE06's gap passes into these energies.", "At a charge of +4, +3 and +2 at least one starting structure didn't settle, or rearranged the whole cell, and is left out. At a charge of −2 or above, the vacancy's holes can bond the anions around it in many ways. So further starting structures brought those anions together, or moved one towards the empty site. The most promising new structures, if any, were also relaxed in r²SCAN+rVV10, and count where it finds them clearly lower. A still lower one isn't ruled out.", "These further numbers aren't settled. States at a charge of +4 and +3 aren't counted, since the whole cell rearranged. If they are counted, then by r²SCAN+rVV10's own states, at +4, +3, +2, +1, 0, −1, −2, −3 and −4, (+4/+2) lies 0.18 eV above the valence-band top, and the uncounted state at a charge of +3 misses being stable by 0.46 eV.", "At a charge of 0 and +2 it has in effect become Br on Ti's site beside a vacancy of Br. No barrier to that change was calculated, so a plain vacancy may persist, with other levels. Only the nearest neighbours are listed, so longer bonds may be left out."], "on_the_method": {"known_error": "This sort of defect wasn't checked systematically, but donors' levels deeper than 0.1 eV were 0.4 eV from measured ones on average, and anion vacancies' 0.6 eV; formation energies were 0.5 eV off for Schottky and Frenkel pairs, nearly all in halides, and a like calculation of neutral oxygen vacancies was 0.8 eV off."}}, "run_times": {"this_property": ["Our DFT code, r²SCAN single point (24 atoms, 12 k-points): 10 s on 4 vCPUs (Intel Xeon).", "Our DFT code, r²SCAN single point (24 atoms, 60 k-points): 14 s on 16 vCPUs (Intel Xeon).", "Our DFT code, r²SCAN single point with band energies, 4 runs (24 atoms): from 10 s (45 k-points, bands at 4 k-points) to 16 s (12 k-points, bands at 55 k-points) on 16 vCPUs, summing to 54 s.", "Our DFT code, HSE06 single point with band energies (24 atoms, 12 k-points, bands at 3 k-points): 2.4 min on 32 vCPUs (Intel Xeon).", "Our DFT code, r²SCAN DFPT Γ-point phonons, permittivity and Born charges with their ground state (24 atoms, 24 k-points, further k-points of its own for the field's response): 94 s on 16 vCPUs (AMD EPYC).", "pydefect, finite-size charge corrections, 72 runs: 2 to 4 s each on 4 vCPUs, summing to 2.8 min.", "Its runs, timed or not, include those on the perfect crystal, and any on an element, but not those behind its hull of competing phases."]}}